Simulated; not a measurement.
{"formula": "SrSn3S4", "space_group": "Pm", "property": "Mössbauer parameters", "of": {"nucleus": "119Sn"}, "method": {"name": "r²SCAN+rVV10", "program": "dft", "known_error": "In our tests its isomer shifts missed 27 measured ones by 0.12 mm/s on average, and its splittings were typically a quarter off, and too large for tin(II)."}, "notes": ["The parameters are for atoms at rest. Velocities are for the γ ray of 23.87 keV. The splitting has the sign of eQVzz, for the excited level's tabulated quadrupole moment Q of −132 mb (Stone, IAEA, INDC(NDS)-0833, 2021). A site's number counts its element's sites in the structure's order.", "The isomer shift is against CaSnO₃ or SnO₂, from the density at the nucleus by a straight line that is fitted to the measured shifts of 27 sites. How well it ranks similar crystals hasn't been tested.", "Spin–orbit coupling is left out, which can move the gradients at and beside Sn. In our tests it moved some heavy elements' by next to nothing, and Bi's in Bi₂Se₃ by over half."], "caution": "The crystal's structure or ground state is in some doubt; see the notes after the results.", "structure": {"cell": {"a": 4.332, "b": 4.044, "c": 11.374, "beta": 92.04}, "sites": [["Sr", "1a", 0, 0, 0], ["Sn", "1a", 0.2075, 0, 0.5103], ["Sn", "1b", 0.5227, 0.5, 0.7302], ["Sn", "1b", 0.7185, 0.5, 0.2417], ["S", "1a", 0.3308, 0, 0.2518], ["S", "1a", 0.9171, 0, 0.7372], ["S", "1b", 0.4901, 0.5, 0.956], ["S", "1b", 0.8238, 0.5, 0.4628]], "relaxed_in": "r²SCAN+rVV10", "starting_structure": "a calculated one from the Open Quantum Materials Database"}, "values": {"sites": {"Sn1": {"isomer_shift_mm_per_s": 3.54, "quadrupole_splitting_mm_per_s": -0.92, "Vzz_1e21_V_per_m2": 10.1, "asymmetry": 0.8, "Vzz_axis": "towards a neighbouring S"}, "Sn2": {"isomer_shift_mm_per_s": 3.12, "quadrupole_splitting_mm_per_s": 1.13, "Vzz_1e21_V_per_m2": -13.5, "asymmetry": 0.19, "Vzz_axis": "at 37° to its shortest bond (to S)"}, "Sn3": {"isomer_shift_mm_per_s": 3.03, "quadrupole_splitting_mm_per_s": 1.34, "Vzz_1e21_V_per_m2": -16.1, "asymmetry": 0.16, "Vzz_axis": "at 40° to its shortest bond (to S)"}}, "mean_isomer_shift_mm_per_s": 3.23}, "ground_state": {"method": "r²SCAN+rVV10", "program": "dft", "energy_above_hull_meV_per_atom": 32, "magnetic_order": "none"}, "notes_on_the_results": {"notes": ["By Löwdin's projections, Sn1's valence shell holds 1.82 s and 1.71 p electrons, of which the p orbital along the axis of Vzz holds 0.53 electrons, and the two across it 0.59 each on average; Sn2's valence shell holds 1.70 s and 1.82 p electrons, of which the p orbital along the axis of Vzz holds 0.72 electrons, and the two across it 0.55 each on average; Sn3's valence shell holds 1.66 s and 1.87 p electrons, of which the p orbital along the axis of Vzz holds 0.76 electrons, and the two across it 0.56 each on average. These counts move charge from anions to cations, so they compare only between sites with like neighbours, and to about 0.03 electron. In our tests an imbalance of under 0.2 electron followed the gradient poorly. In a few test crystals an s electron was worth about +3.6 mm/s of shift, and a p electron −0.4.", "The remaining notes are on the crystal's structure and ground state.", "At its size, the gap in r²SCAN+rVV10 is typically 20 to 40% too narrow, by our tests, and can be under half the real one."]}, "run_times": {"this_property": ["r²SCAN+rVV10 single point with electric field gradients (8 atoms, 196 k-points): 27 s on 4 vCPUs (AMD EPYC).", "r²SCAN+rVV10 single point (8 atoms, 196 k-points): 30 s on 4 vCPUs (AMD EPYC).", "Together these used 3.8 vCPU-minutes."]}}